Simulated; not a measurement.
{"step": "SiCl4* → SiCl3* + Cl*", "face": "tetragonal WSi₂(112)", "about": "Part of a network of reactions for the thermal atomic layer deposition of WSi2 on itself. The slab was cut from the crystal at rev-vdW-DF2's lattice (a = 3.226, c = 7.858 Å), and is 8.4 Å thick, with its lowest 57% of atoms held and Si outermost. In rev-vdW-DF2 it had the lowest surface energy of 19 endings of 9 low-index faces that aren't polar, each in its smallest cell, at chemical potentials midway between those of the film's equilibria with its two neighbouring solids. In rev-vdW-DF2's tests of this slab with Cl, CO and an adatom, a finer k-mesh than the energies' moved an energy of adsorption by up to 0.005 eV (0.3%), a wider cell (where the site was the same) by 0.04 eV (2.4%), and more held layers by 0.09 eV (5.5%), where the percentages are of those energies' mean size. Its outer atoms shift off their symmetric places, in patterns that lie within 0.02 eV a cell of one another. The film is taken to be this form of the crystal, though it may grow in another, or be amorphous.", "method": "Plane-wave PAW DFT in our DFT code. rev-vdW-DF2 made the structures and vibrations, from starts that learned potentials proposed, and r²SCAN+rVV10, optB88-vdW and RPBE are single points on those structures. optB88-vdW is close kin to rev-vdW-DF2, so their agreement shows little, and RPBE has no dispersion, so it binds large fragments too weakly. A star marks what is adsorbed. Each fragment is alone in its cell on a clean face, where a film that grows is crowded and rough. Energies are electronic, with no zero-point energy unless they say so. The slab is W24Si60, with its lowest 48 atoms held, in a cell of 1.24 nm² by 27.5 Å, with a dipole correction. Its k-mesh is 2×2 shifted for structures and 3×3 for energies, which are extrapolated from a Gaussian smearing of 0.2 eV. Each energy had a search for lower electronic states. rev-vdW-DF2's also tested for a magnet, and the other methods have spin only where it found one. Wavenumbers are with the slab held still, so by the reduced mass the stretch of a bond to one of its atoms is too low, by up to about half where that atom is much the lighter. Reactants and products are each at their lowest found, and apart, from runs that aren't among those timed here. For a metal complex that any cycle doses, a whole silane, H2, O2, O3 and N2O, that is only among the forms in which it lands from the gas. Free molecules and solids were relaxed in rev-vdW-DF2 too, in cells and meshes of their own, and each method has one cutoff for them and the slab. Atoms count as bonded within 1.22 times the sum of their covalent radii plus 0.1 Å, and hollows of different stacking aren't told apart.", "search": "The learned potential PET-MAD began 18 scans and 40 guesses with the bonds half made, and refined the lowest, which it also tried at 24 other places. Another learned potential climbed from 32 copies of the lowest tops. DFT tried 2 of the lowest paths, and a lower one may exist. Moves between sites and conformers are taken to be faster than the step. One calculator jumped between all these structures, which is the likely cause of any warning on its trajectory's energy.", "known_errors": ["Against 15 barriers of small molecules on Ru, Rh, Ir and NiAl, derived from measurements (three are those of functionals that match molecular beams, one of them RPBE), the mean absolute error was 0.41 eV (46% of the mean size) in rev-vdW-DF2, 0.50 (55%) in r²SCAN+rVV10, 0.35 (39%) in optB88-vdW and 0.16 (18%) in RPBE. On average rev-vdW-DF2 put the 7 from the gas 0.56 eV (77%) too low, the 5 splittings on the surface 0.29 eV (31%) too low and the 3 recombinations 0.28 eV (22%) too high. In rev-vdW-DF2, 29 differences between them of over 0.2 eV (0.87 on average) were 58% off, and 86% had the right sign. So rev-vdW-DF2 missed our pass mark (0.2 eV and 25%, with differences under 50% off and 85% right in sign). RPBE met it. Trends between faces are barely tested. No measured case had a halogen, a precursor or a large ligand, or was on Mo or a silicide.", "A random 162 steps were searched again on PET-MAD alone, about three times as hard and from another seed. In rev-vdW-DF2 its top was over 0.1 eV lower (about 14% of a typical barrier) in 24, and that much higher in 11. Only 10 of the lower ones were converged saddles that lead to the products, and those were at most 0.5 eV lower.", "As a test of the program alone, VASP made r²SCAN+rVV10 single points on the same structures for 1099 steps of smaller fragments without spin. Its barriers differed from our DFT code's by a mean 0.004 eV (0.6% of their mean size), and by at most 0.03."], "outcome": "The top is a saddle that was converged on DFT's forces, with a negative curvature along its mode. DFT relaxations from its two sides gave the structures before and after it. Those could stop at 0.05 eV/Å, so either may be a shelf and no true minimum. The saddle's mode hardly changes the reacting Cl–Si distance, so it's mainly another motion, such as a turn, a slide or an approach to the slab.", "top_above_the_reactants_eV": {"rev-vdW-DF2": 0.43, "r²SCAN+rVV10": 0.55, "optB88-vdW": 0.43, "RPBE": 0.76, "range": "0.33 eV, 61% of their mean size (0.12 eV without RPBE)"}, "top_above_the_free_molecule_eV": {"rev-vdW-DF2": 0.02, "r²SCAN+rVV10": 0.12, "optB88-vdW": -0.08, "RPBE": 0.99, "range": "1.07 eV, 354% of their mean size (0.20 eV without RPBE)", "signs": "differ"}, "reaction_energy_eV": {"rev-vdW-DF2": -1.52, "r²SCAN+rVV10": -1.64, "optB88-vdW": -1.52, "RPBE": -1.43, "range": "0.21 eV, 14% of their mean size (0.12 eV without RPBE)", "signs": "agree"}, "rates": {"about": "By transition-state theory, at kT/h over the highest in free energy of the top and the two sides, with no tunnelling, diffusion or count of equivalent paths. Where two fragments meet, a constant is per site, and is to be multiplied by both coverages. The adsorbate's atoms vibrate harmonically on a rigid slab, with imaginary modes and those under 50 cm⁻¹ raised to that, which understates the entropy of what is loosely bound.", "°C": [200, 300, 400], "forward": {"rev-vdW-DF2_zero_point_change_to_the_top_eV": -0.03, "rev-vdW-DF2_prefactor_over_the_top_at_300_°C_per_s": "1.1e+12", "log10_rate_constant_per_s": {"rev-vdW-DF2": [7.7, 8.5, 9.1], "r²SCAN+rVV10": [6.5, 7.5, 8.2], "optB88-vdW": [7.7, 8.5, 9.1], "RPBE": [4.2, 5.6, 6.6], "range": [3.5, 2.9, 2.5], "range_without_RPBE": [1.2, 1.0, 0.9]}}, "backward": {"rev-vdW-DF2_zero_point_change_to_the_top_eV": -0.02, "rev-vdW-DF2_prefactor_over_the_top_at_300_°C_per_s": "1.5e+12", "log10_rate_constant_per_s": {"rev-vdW-DF2": [-8.5, -4.9, -2.3], "r²SCAN+rVV10": [-11.0, -6.9, -4.1], "optB88-vdW": [-8.5, -4.9, -2.3], "RPBE": [-10.9, -6.9, -4.0], "range": [2.5, 2.0, 1.8], "range_without_RPBE": [2.5, 2.0, 1.8]}}, "from_the_gas": {"about": "Of an ideal gas that is trapped at every collision, and then either leaves or takes this step, on 15 sites a nm².", "collisions_per_site_and_s_at_10_Pa": [6200.0, 5600.0, 5200.0], "log10_chance_per_collision": {"rev-vdW-DF2": [-4.2, -4.0, -3.8], "r²SCAN+rVV10": [-5.3, -4.9, -4.6], "optB88-vdW": [-3.1, -3.0, -3.0], "RPBE": [-14.5, -12.5, -11.0], "range": [11.4, 9.5, 8.0], "range_without_RPBE": [2.2, 1.9, 1.6]}}}, "in_rev-vdW-DF2": {"apart": {"SiCl4*": "no bond to the slab", "Cl*": "Cl to 1 Si", "SiCl3*": "Si to 1 Si"}, "along_the_path": {"before": {"eV_against_the_top_on_the_structures_mesh": -0.45, "parting_Cl1–Si2_Å": 2.04, "bonded": "no bond to the slab"}, "top": {"eV_against_the_top_on_the_structures_mesh": 0.0, "parting_Cl1–Si2_Å": 2.2, "bonded": "Si to 1 Si"}, "after": {"eV_against_the_top_on_the_structures_mesh": -1.11, "parting_Cl1–Si2_Å": 3.74, "bonded": "Cl to 1 Si; Si to 1 Si"}}, "at_the_top": {"bonds_to_the_slab_Å": {"Si2–Si(s)": [2.5]}, "own_bonds_Å": {"Cl1–Si2": 2.2, "Si2–Cl3": 2.18, "Si2–Cl4": 2.11, "Si2–Cl5": 2.1}, "bader_charge_e": -0.5, "bader_charges_e": {"Cl1": -0.7, "Si2": 2.35, "Cl3": -0.71, "Cl4": -0.73, "Cl5": -0.71}, "work_function_eV": {"clean": 4.63, "with_it": 5.85}, "largest_move_of_a_slab_atom_Å": 0.2, "wavenumbers_cm-1": "29i 11 29 30 76 88 132 134 197 207 225 281 402 462 485", "structure_Å": "Cl1 0.00 0.00 2.47; Si2 1.45 -1.65 2.67; Cl3 3.60 -1.86 2.36; Cl4 0.58 -3.56 2.81; Cl5 1.70 -1.25 4.72; Si(s) 1.34 -1.65 0.17"}}, "notes": ["SiCl4* is taken as it lands from the gas, with no full bond from its Si to the slab. A form with one may be much lower, and may be the one in which it lands on another face.", "In RPBE the reactant lies above the free molecule at this structure, so that method's rates here mean little."], "run_times": ["a search for a fragment's poses with the learned potential PET-MAD (89 atoms): 364 s on 16 vCPUs (AMD EPYC).", "a search for a step's saddles with the learned potential PET-MAD (89 atoms): 1,488 s on 16 vCPUs (AMD EPYC).", "rev-vdW-DF2 search for a saddle and its ends in our DFT code, with the learned potential PET-MAD choosing the steps, 2 runs (89 atoms): 182 to 701 s each on 16 vCPUs (AMD EPYC).", "rev-vdW-DF2 relaxation of a slab in our DFT code (84 atoms): 26 s on 16 vCPUs (AMD EPYC).", "rev-vdW-DF2 single point on a slab in our DFT code, with a search for lower electronic states, 3 runs (84 to 89 atoms): 15 to 384 s each on 16 vCPUs (AMD EPYC).", "r²SCAN+rVV10 single point on a slab in our DFT code, with a search for lower electronic states, 2 runs (84 to 89 atoms): 90 to 174 s each on 16 vCPUs (AMD EPYC).", "optB88-vdW single point on a slab in our DFT code, with a search for lower electronic states, 2 runs (84 to 89 atoms): 30 to 44 s each on 16 vCPUs (AMD EPYC).", "RPBE single point on a slab in our DFT code, with a search for lower electronic states, 2 runs (84 to 89 atoms): 39 to 45 s each on 16 vCPUs (AMD EPYC, Intel Xeon).", "searches for saddles and their ends with a learned potential, and not DFT (89 atoms): 24 s on one shared H100.", "rev-vdW-DF2 force constants of an adsorbate by finite differences in our DFT code (89 atoms): 503 s on 16 vCPUs (AMD EPYC)."]}